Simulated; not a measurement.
{"formula": "Nb9O21(AsO4)", "space_group": "C2", "property": "refractive index and optical absorption", "method": {"name": "r²SCAN by independent particles, moved to HSE06's gap, without excitons, local fields, phonons or spin–orbit coupling", "program": "dft", "known_error": "In our tests on 54 crystals with direct gaps over 1.2 eV, it missed the refractive index measured below the gap by 3% on average, while Abbe numbers were about a quarter too high, and absorption near the edge was often only half the measured."}, "notes": ["The onsets share the error of HSE06's gap. In our tests on 25 oxides of early transition metals to which it gave 2 to 4 eV, HSE06 missed the measured gap, mostly an edge of absorption, by 0.4 eV on average, and was usually too wide.", "Coordinates of k are in the reciprocal axes of the conventional cell.", "The remaining notes are on the crystal's structure and ground state.", "The gap in r²SCAN is typically 20 to 30% too narrow, by our tests."], "structure": {"cell": {"a": 22.256, "b": 3.829, "c": 15.737, "beta": 135}, "sites": [["Nb", "2a", 0, 0, 0], ["Nb", "4c", 0.1069, 0.9618, 0.3251], ["Nb", "4c", 0.1155, 0.9668, 0.7892], ["Nb", "4c", 0.1737, 0.4522, 0.5582], ["Nb", "4c", 0.2182, 0.9569, 0.1114], ["As", "2b", 0, 0.7094, 0.5], ["O", "2a", 0, 0.4712, 0], ["O", "4c", 0.0115, 0.9663, 0.7307], ["O", "4c", 0.0517, 0.4734, 0.4777], ["O", "4c", 0.0512, 0.9633, 0.1675], ["O", "4c", 0.074, 0.9454, 0.6257], ["O", "4c", 0.1123, 0.4642, 0.3634], ["O", "4c", 0.1163, 0.9632, 0.0651], ["O", "4c", 0.1467, 0.4548, 0.8044], ["O", "4c", 0.1577, 0.9642, 0.5109], ["O", "4c", 0.1757, 0.9472, 0.9579], ["O", "4c", 0.2178, 0.9713, 0.3935], ["O", "4c", 0.2192, 0.4524, 0.7077], ["O", "4c", 0.249, 0.9549, 0.8613]], "relaxed_in": "r²SCAN", "starting_structure": "a calculated one from the Materials Project"}, "values": {"refractive_index_at_long_wavelengths": 2.16, "electronic_permittivity": 4.68, "refractive_index_at_589_nm": 2.24, "refractive_index_at_589_nm_by_polarisation": {"along b": 2.22, "at 56° from c": 2.25, "at 11° from a": 2.25}, "birefringence_at_long_wavelengths": 0.032, "birefringence_at_589_nm": 0.033, "abbe_number": 21, "onset_of_direct_absorption_at_1_per_μm_eV": 4.27, "onset_above_band_gap_eV": 0.54, "onset_of_direct_absorption_at_10_per_μm_eV": 4.61, "direct_absorption_at_589_nm_per_μm": 0, "efficiency_of_an_ideal_solar_cell_0.5_μm_thick_by_direct_absorption_percent": 0.0}, "ground_state": {"method": "r²SCAN", "program": "dft", "energy_above_hull_meV_per_atom": 0, "magnetic_order": "none"}, "notes_on_the_results": {"notes": ["Every transition is moved up by 0.97 eV, which makes the least direct gap 3.84 eV, as in HSE06. The band gap in HSE06 is 3.73 eV, and without phonons nothing is absorbed between the two.", "The transition across r²SCAN's least direct gap, at a point near k = (1, 0.24, −1), is forbidden or nearly so: its Kane energy 2|p|²/m is under 0.01 eV. The first transition at that point whose mean Kane energy is 1 eV or more lies 1.11 eV higher.", "Direct absorption that is under 1 per μm, but can still matter in a thick piece, begins at the least direct gap of 3.84 eV.", "The polarisations' onsets lie close together: their spread, from where one reaches 1 per μm to where all do, is 0.01 eV.", "Up to 11 eV, the mean ε₂, smoothed by 0.1 eV, has peaks of 6.8 at 5.6 eV, 8.3 at 6.2 eV and 4.7 at 9.9 eV."]}, "run_times": {"this_property": ["HSE06 single point with band energies (35 atoms, 24 k-points, bands at 6 k-points): 1.9 min on 32 vCPUs (Intel Xeon).", "r²SCAN single point with independent-particle optics (35 atoms, 48 k-points, 289 bands, k·p interpolation between the k-points): 93 s on 16 vCPUs (AMD EPYC).", "r²SCAN single point with independent-particle optics (35 atoms, 48 k-points, 1 k-point for the optics, 100 empty bands): 46 s on 16 vCPUs (AMD EPYC).", "Together these used 96 vCPU-minutes."]}}